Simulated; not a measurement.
{"formula": "CdSnAs2", "space_group": "P-4m2", "property": "surface energy and work function", "of": {"face": "(1 0 1)", "terminations": ["CdSn, with 2 As at 0.88 Å beneath it as cut", "2 As, with CdSn at 0.88 Å beneath it as cut"]}, "method": {"name": "r²SCAN+rVV10 on a slab", "program": "dft", "known_error": "In our r²SCAN tests, work functions were 0.2 eV too low on average and up to 0.7 (37 faces of 16 crystals), and five elements' mean surface energies within 21% of measurement; compounds' are untested."}, "notes": ["The surface stress is rough: in our test on one face of a metal, it went from 0.8 to 1.9 N/m with the mesh and the thickness.", "The cut breaks 3.1 Cd–As (2.62 Å) and 3.1 Sn–As (2.63 Å) bonds per nm², for the two new faces together.", "The slab's two sides differ, so its energy and stress are their means, and any pair of numbers is in the order of the terminations.", "The slab is bare and stoichiometric. A learned potential (PET-OMat) chose its cut and starting positions, from which r²SCAN+rVV10 relaxed it, with its middle held. A reconstruction may have been missed, and no other thickness was tried.", "The values leave out spin–orbit coupling."], "caution": "The crystal's structure or ground state is in some doubt; see the notes after the results.", "structure": {"cell": {"a": 4.254, "c": 6.175}, "sites": [["Cd", "1a", 0, 0, 0], ["Sn", "1c", 0.5, 0.5, 0.5], ["As", "2g", 0, 0.5, 0.2482]], "relaxed_in": "r²SCAN+rVV10", "starting_structure": "a calculated one from the Materials Project", "slab": {"atoms": 16, "thickness_A": 14.0, "surface_cell": {"a": 4.25, "b": 7.5, "gamma": 90.0}}}, "values": {"mean_surface_energy_J_per_m2": 0.82, "work_function_eV": [4.56, 5.49], "mean_tensile_surface_stress_averaged_over_directions_N_per_m": 0.3, "outer_atoms_move_out_from_slab_middle_A": [{"Cd": -0.59, "Sn": 0.32}, {"As": {"least": -0.66, "greatest": 0.33}}]}, "ground_state": {"method": "r²SCAN+rVV10", "program": "dft", "energy_above_hull_meV_per_atom": 24, "magnetic_order": "none"}, "notes_on_the_results": {"notes": ["Another cut of this face gives 0.92 J/m², as the mean of its two sides.", "The remaining notes are on the crystal's structure and ground state.", "The crystal lies 24 meV per atom above another structure of this formula, one from the Materials Project in space group I-42d.", "The ground state's bands, in r²SCAN+rVV10, touch or overlap only slightly, and that functional can close a real gap."]}, "run_times": {"this_property": ["The learned potential PET-OMat, first guess at the structure, which DFT may not use (4 atoms): 8 s on 4 vCPUs (AMD EPYC).", "The learned potential PET-OMat, screening and relaxations of candidate slabs, 3 runs (at most 112 atoms): from 29 s (1 face) to 2.2 min (12 faces) on 16 vCPUs, summing to 3.7 min.", "r²SCAN+rVV10 relaxation in a fixed cell, 5 runs (cell with vacuum): from 32 s (24 atoms, 36 k-points, 4 steps) to 2.3 min (32 atoms, 27 k-points, 8 steps) on 16 vCPUs (Intel Xeon), summing to 6.8 min.", "r²SCAN+rVV10 single point, 8 runs: from 10 s (8 atoms, 891 k-points) to 1.9 min (32 atoms, 52 k-points, cell with vacuum) on 16 vCPUs (Intel Xeon), summing to 6.8 min.", "r²SCAN+rVV10 single point, 2 runs (4 atoms): 68 s (1,872 k-points) and 1.8 min (1,976 k-points) on 4 vCPUs (Intel Xeon).", "r²SCAN+rVV10 single point with band energies (24 atoms, 81 k-points, bands at 10 k-points, cell with vacuum): 58 s on 16 vCPUs (Intel Xeon).", "Together these used 5.1 vCPU-hours.", "These runs were for 5 cuts of its faces together."]}}